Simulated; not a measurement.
{"material": "amorphous Nb₀.₇Mg₀.₃O₂.₀₅ on monolayer MoS₂", "family": "amorphous insulators on monolayer channels", "design": {"channel": "MoS2", "host": "Nb", "guest": "Mg", "share": 0.3, "nitrogen": 0}, "what": "one periodic stack of amorphous Nb₀.₇Mg₀.₃O₂.₀₅ and monolayer MoS₂, with two interfaces", "formula": "Mg11Mo12Nb26H8O80S24", "method": "A stack is periodic, with one perfect trigonal prismatic sheet of 12 formula units between the two faces of a film of the insulator. The film was melted and quenched alone by the learned potential PET-MAD, with every mass set to 25 u, and four hydrogens on each face, which extra anions balance (two H₂O in an oxide). Restraints kept it within 21 Å, the anions apart, and each hydrogen on an anion near its face. That potential, with D3's dispersion, laid the sheet on the film and set the stack's height. Then r²SCAN+rVV10 relaxed its atoms for up to about eight steps at Γ, and r²SCAN at one other k-point lined up the sheet and the film's middle by the potentials at their atoms. The insulator's edges are medians over 6 cells of the glass alone, which PET-MAD quenched and r²SCAN relaxed. They are from PBE0 with 1/ε∞ of exact exchange, in one snapshot of PET-MAD's zero-point and 300 K vibrations. The sheet is cut from the 2H crystal, as r²SCAN+rVV10 relaxes that. Its edges are the free sheet's in HSE06, each moved as spin–orbit coupling moves r²SCAN's. The code is our DFT code, but for the crystal, the spin–orbit shifts and the glass's ε∞, which are VASP's.", "check_against_measurements": {"summary": "This method failed its check, against 20 barriers for holes by photoemission on MoS₂ and WS₂ of one or more layers. A change of insulator was 1.31 eV off (root mean square), where 0.5 was allowed and predicting no change gives 1.28. The values were 1.0 eV off, and the worst, one each of TiO₂ and ZnO, 2.5 eV. Three changes of channel on silica were 0.95 eV off, against 0.57. Six conduction edges by internal photoemission were from 0.4 eV too low to 1.4 eV too high. These figures are from before hydrogen was tethered to the anions in the melt. The channel's gap, which the barrier for electrons subtracts, is unchecked, as are the density, the permittivity and the bonds.", "properties": {}}, "caveats": ["The barriers rest on the dipoles of the film's faces, which the potential and the assumed amount of hydrogen set, and the standard errors leave that out. The potential feels no long-range field, and nothing keeps a film unpolarised. So a stack's barriers are for the film's middle, between faces whose own can differ by 2 eV. An insulator that is grown on a sheet may meet it quite differently, and its screening of the sheet's gap isn't included.", "A stack has a gap if r²SCAN gives it over 0.3 eV at its one k-point. The others are averaged in, and the mean is unsound if they are the majority.", "By our own rule, a cell is partly crystallised if its cations' strongest Bragg peak is over half a perfect crystal's. Glassy ones have 0.15 to 0.4 of it, and some lie between.", "The hybrid's gaps of these glasses can miss those of real films by about 2 eV either way. Silica's is 9.9 eV against a measured 8.9 (Afanas'ev and Stesmans, 2000).", "The quick quench leaves defects in some films, such as molecules of water, or silicon with under four anions."], "this_stack": {"electron_barrier_ev": 1.121, "hole_barrier_ev": 2.335, "r2scan_gap_at_one_k_point_ev": 2.114}, "mean_of_all_stacks": {"electron_barrier_ev": 1.201, "hole_barrier_ev": 2.256, "percent_with_a_gap": 100.0}, "partly_crystallised": false, "strongest_bragg_peak_of_the_cations": 0.225, "closest_pair_across_without_hydrogen": {"atoms": "S–O", "angstrom": 3.04}, "hydrogens_on_no_anion": 0, "oxygens_with_two_or_more_hydrogens": 1, "quench_ps": 14.4, "structure_from_learned_potential": {"lattice_angstrom": [[11.0, 0.0, 0.0], [-5.5, 9.526, 0.0], [0.0, 0.0, 24.356]], "sites_fractional": [["Mo", 0.1569, 0.6387, 0.0672], ["S", 0.8255, 0.3072, 0.0055], ["S", 0.8242, 0.3066, 0.1327], ["Mo", 0.3242, 0.9718, 0.0663], ["S", 0.9892, 0.6369, 0.0034], ["S", 0.9916, 0.6411, 0.1312], ["Mo", 0.1571, 0.1386, 0.0668], ["S", 0.8225, 0.8063, 0.0032], ["S", 0.8246, 0.8053, 0.1313], ["Mo", 0.3249, 0.4729, 0.0675], ["S", 0.988, 0.1378, 0.0048], ["S", 0.9914, 0.1377, 0.1319], ["Mo", 0.4912, 0.8054, 0.0672], ["S", 0.1559, 0.4703, 0.0045], ["S", 0.1589, 0.4739, 0.1318], ["Mo", 0.492, 0.3067, 0.0677], ["S", 0.1572, 0.9727, 0.0023], ["S", 0.1567, 0.9704, 0.129], ["Mo", 0.6576, 0.6394, 0.0675], ["S", 0.3253, 0.3065, 0.0033], ["S", 0.324, 0.3055, 0.131], ["Mo", 0.8231, 0.9712, 0.0683], ["S", 0.4912, 0.6391, 0.0035], ["S", 0.4911, 0.6399, 0.1312], ["Mo", 0.6586, 0.1388, 0.0686], ["S", 0.324, 0.8044, 0.0028], ["S", 0.3243, 0.8065, 0.1305], ["Mo", 0.8242, 0.473, 0.0685], ["S", 0.4943, 0.1402, 0.0045], ["S", 0.4893, 0.1383, 0.1314], ["Mo", 0.9894, 0.8048, 0.0662], ["S", 0.6592, 0.4732, 0.0043], ["S", 0.6572, 0.4735, 0.1318], ["Mo", 0.9907, 0.3052, 0.0689], ["S", 0.6583, 0.9728, 0.0042], ["S", 0.6564, 0.9707, 0.132], ["O", 0.6867, 0.6548, 0.7453], ["Nb", 0.5868, 0.1033, 0.857], ["Mg", 0.0129, 0.1291, 0.4876], ["O", 0.492, 0.4514, 0.7824], ["O", 0.9784, 0.4216, 0.8423], ["O", 0.9405, 0.9255, 0.4826], ["O", 0.0075, 0.296, 0.5256], ["O", 0.3828, 0.0963, 0.5572], ["O", 0.1426, 0.8093, 0.8445], ["O", 0.1184, 0.7501, 0.7307], ["Nb", 0.2183, 0.2795, 0.343], ["O", 0.5899, 0.4672, 0.8768], ["Nb", 0.345, 0.2041, 0.516], ["O", 0.7031, 0.6203, 0.3234], ["O", 0.3318, 0.6905, 0.4558], ["Nb", 0.1435, 0.4239, 0.8466], ["Nb", 0.5777, 0.5285, 0.5783], ["O", 0.6951, 0.0159, 0.3523], ["O", 0.0355, 0.48, 0.7212], ["Nb", 0.2181, 0.6324, 0.7245], ["Mg", 0.2922, 0.7684, 0.8606], ["Nb", 0.0902, 0.7762, 0.6391], ["O", 0.8773, 0.9159, 0.3574], ["O", 0.5533, 0.5889, 0.4441], ["Nb", 0.2147, 0.7432, 0.5051], ["O", 0.3319, 0.7382, 0.783], ["O", 0.3928, 0.1804, 0.7636], ["Nb", 0.908, 0.752, 0.3371], ["O", 0.7261, 0.918, 0.7431], ["Nb", 0.272, 0.9969, 0.3923], ["Nb", 0.4627, 0.3012, 0.839], ["Mg", 0.9721, 0.4627, 0.5298], ["O", 0.0234, 0.1926, 0.3082], ["O", 0.5738, 0.0428, 0.4593], ["O", 0.9146, 0.3271, 0.375], ["O", 0.7175, 0.6806, 0.5406], ["O", 0.2277, 0.8862, 0.4623], ["O", 0.4222, 0.4057, 0.3699], ["O", 0.2747, 0.1353, 0.3408], ["Nb", 0.7587, 0.0181, 0.6165], ["O", 0.8558, 0.1247, 0.4428], ["O", 0.1306, 0.3104, 0.6292], ["O", 0.1581, 0.9631, 0.6411], ["Nb", 0.545, 0.8957, 0.3952], ["O", 0.0397, 0.5731, 0.4612], ["Mg", 0.4712, 0.0037, 0.5936], ["O", 0.7628, 0.1818, 0.8903], ["Nb", 0.902, 0.0484, 0.7678], ["Mg", 0.2613, 0.272, 0.755], ["O", 0.8571, 0.7627, 0.8556], ["O", 0.5014, 0.384, 0.5225], ["O", 0.7213, 0.3336, 0.7097], ["O", 0.3672, 0.8288, 0.5518], ["O", 0.1827, 0.5561, 0.5558], ["O", 0.8083, 0.678, 0.4207], ["O", 0.2191, 0.4454, 0.3735], ["Mg", 0.8132, 0.7886, 0.69], ["Mg", 0.5444, 0.8428, 0.7899], ["O", 0.5876, 0.7188, 0.8357], ["O", 0.8586, 0.5806, 0.7951], ["Nb", 0.1844, 0.3882, 0.5585], ["Mg", 0.0994, 0.107, 0.6402], ["O", 0.8257, 0.1882, 0.6559], ["Nb", 0.546, 0.1718, 0.7348], ["O", 0.909, 0.0243, 0.8454], ["Nb", 0.7317, 0.3099, 0.6291], ["O", 0.8818, 0.9615, 0.6419], ["O", 0.4564, 0.1509, 0.8848], ["Mg", 0.0149, 0.299, 0.6966], ["Nb", 0.7405, 0.1482, 0.4937], ["Nb", 0.4958, 0.5379, 0.7087], ["O", 0.2824, 0.2623, 0.8413], ["O", 0.1733, 0.1809, 0.5458], ["O", 0.9574, 0.7996, 0.2652], ["O", 0.7985, 0.0307, 0.5415], ["O", 0.4746, 0.7192, 0.3683], ["O", 0.5152, 0.1114, 0.6638], ["O", 0.629, 0.4003, 0.6122], ["O", 0.6405, 0.28, 0.8097], ["O", 0.8891, 0.209, 0.7675], ["Nb", 0.6745, 0.6228, 0.8232], ["Nb", 0.7683, 0.7832, 0.4715], ["O", 0.8028, 0.3396, 0.4815], ["O", 0.3397, 0.1545, 0.4433], ["O", 0.6685, 0.1589, 0.5718], ["O", 0.0833, 0.2638, 0.8955], ["O", 0.9619, 0.889, 0.757], ["O", 0.896, 0.4382, 0.6031], ["Mg", 0.3884, 0.7021, 0.6087], ["O", 0.4079, 0.5338, 0.5809], ["O", 0.909, 0.6977, 0.6563], ["O", 0.2544, 0.5838, 0.8834], ["O", 0.6232, 0.6299, 0.6487], ["O", 0.2818, 0.416, 0.4828], ["Nb", 0.615, 0.5129, 0.3848], ["O", 0.0865, 0.1686, 0.4049], ["O", 0.5594, 0.0338, 0.7768], ["O", 0.0816, 0.73, 0.5613], ["Nb", 0.8934, 0.4576, 0.4072], ["O", 0.4941, 0.9138, 0.8695], ["O", 0.4007, 0.945, 0.3702], ["O", 0.6873, 0.3964, 0.3971], ["O", 0.5702, 0.8903, 0.6246], ["Mg", 0.8626, 0.4031, 0.7755], ["O", 0.3899, 0.6272, 0.6947], ["O", 0.2417, 0.7189, 0.6531], ["O", 0.074, 0.1546, 0.7211], ["O", 0.9363, 0.5943, 0.3504], ["O", 0.1712, 0.0331, 0.2424], ["O", 0.2167, 0.4367, 0.7735], ["O", 0.6572, 0.8588, 0.4495], ["O", 0.387, 0.3615, 0.6854], ["O", 0.0946, 0.8672, 0.368], ["Nb", 0.0104, 0.7631, 0.7914], ["Nb", 0.3585, 0.5487, 0.4257], ["Nb", 0.9042, 0.0957, 0.3657], ["O", 0.2709, 0.3397, 0.2687], ["H", 0.1552, 0.1061, 0.2288], ["H", 0.0403, 0.8917, 0.2515], ["H", 0.2191, 0.0701, 0.2777], ["H", 0.2103, 0.3504, 0.243], ["H", 0.1512, 0.2317, 0.8946], ["H", 0.95, 0.1057, 0.8705], ["H", 0.872, 0.8566, 0.864], ["H", 0.8433, 0.2744, 0.8801]]}, "structure_after_r2scan": {"lattice_angstrom": [[11.0, 0.0, 0.0], [-5.5, 9.526, 0.0], [0.0, 0.0, 24.356]], "sites_fractional": [["Mo", 0.2188, 0.6215, 0.0634], ["S", 0.8878, 0.2898, 1.0], ["S", 0.8851, 0.2883, 0.1277], ["Mo", 0.3857, 0.9546, 0.062], ["S", 0.0523, 0.6208, 0.9987], ["S", 0.0522, 0.6226, 0.1272], ["Mo", 0.2201, 0.1212, 0.0631], ["S", 0.885, 0.7881, 0.9985], ["S", 0.886, 0.788, 0.1268], ["Mo", 0.386, 0.4555, 0.0641], ["S", 0.0534, 0.122, 0.9997], ["S", 0.0526, 0.1208, 0.1272], ["Mo", 0.5525, 0.7886, 0.0628], ["S", 0.2194, 0.4544, 0.0001], ["S", 0.2192, 0.4557, 0.1282], ["Mo", 0.5525, 0.2887, 0.0628], ["S", 0.2189, 0.955, 0.9979], ["S", 0.2199, 0.9533, 0.1261], ["Mo", 0.7187, 0.6217, 0.0628], ["S", 0.3854, 0.2902, 0.9995], ["S", 0.3862, 0.2874, 0.1276], ["Mo", 0.8852, 0.9542, 0.0629], ["S", 0.5513, 0.6213, 0.999], ["S", 0.5535, 0.6232, 0.1275], ["Mo", 0.7197, 0.1217, 0.0629], ["S", 0.3846, 0.7867, 0.9985], ["S", 0.3861, 0.7892, 0.1268], ["Mo", 0.8855, 0.4553, 0.0634], ["S", 0.5537, 0.1222, 0.9985], ["S", 0.5519, 0.1211, 0.1265], ["Mo", 0.0524, 0.7883, 0.0623], ["S", 0.7194, 0.4552, 0.9987], ["S", 0.7183, 0.4551, 0.1271], ["Mo", 0.0529, 0.2888, 0.064], ["S", 0.7194, 0.9551, 0.9984], ["S", 0.719, 0.9548, 0.127], ["O", 0.6652, 0.6756, 0.7468], ["Nb", 0.5548, 0.1149, 0.8624], ["Mg", 0.9866, 0.1281, 0.4934], ["O", 0.4876, 0.4612, 0.7821], ["O", 0.0164, 0.4777, 0.8285], ["O", 0.9178, 0.9246, 0.4861], ["O", 0.9974, 0.3071, 0.5259], ["O", 0.3648, 0.102, 0.5587], ["O", 0.1243, 0.8107, 0.8445], ["O", 0.1024, 0.7557, 0.731], ["Nb", 0.1899, 0.2697, 0.347], ["O", 0.5632, 0.4793, 0.8792], ["Nb", 0.3283, 0.2093, 0.5168], ["O", 0.681, 0.6143, 0.3261], ["O", 0.3141, 0.692, 0.4567], ["Nb", 0.1533, 0.4353, 0.8402], ["Nb", 0.5644, 0.5352, 0.5788], ["O", 0.6699, 0.0119, 0.3567], ["O", 0.0258, 0.4923, 0.7135], ["Nb", 0.2103, 0.6404, 0.7233], ["Mg", 0.2696, 0.7614, 0.8599], ["Nb", 0.0735, 0.7783, 0.6417], ["O", 0.8371, 0.895, 0.3747], ["O", 0.5359, 0.5904, 0.4428], ["Nb", 0.1981, 0.7472, 0.5075], ["O", 0.3214, 0.7468, 0.7821], ["O", 0.3649, 0.1875, 0.7682], ["Nb", 0.8857, 0.746, 0.3419], ["O", 0.7111, 0.9404, 0.7437], ["Nb", 0.251, 0.9959, 0.395], ["Nb", 0.4339, 0.315, 0.8428], ["Mg", 0.9563, 0.4681, 0.5324], ["O", 0.9894, 0.1689, 0.314], ["O", 0.5513, 0.046, 0.4621], ["O", 0.8986, 0.3306, 0.38], ["O", 0.6985, 0.6848, 0.5383], ["O", 0.208, 0.8907, 0.4649], ["O", 0.3967, 0.4004, 0.3718], ["O", 0.2518, 0.1321, 0.3421], ["Nb", 0.7418, 0.0253, 0.6197], ["O", 0.8331, 0.1261, 0.4468], ["O", 0.1201, 0.3172, 0.6289], ["O", 0.1395, 0.9644, 0.6409], ["Nb", 0.5187, 0.8902, 0.3995], ["O", 0.0222, 0.5768, 0.4628], ["Mg", 0.4485, 0.0082, 0.5989], ["O", 0.7375, 0.1809, 0.8882], ["Nb", 0.891, 0.0595, 0.7671], ["Mg", 0.2481, 0.2796, 0.7499], ["O", 0.8441, 0.7725, 0.8553], ["O", 0.4882, 0.3869, 0.5242], ["O", 0.7049, 0.3402, 0.714], ["O", 0.3537, 0.8383, 0.5518], ["O", 0.1723, 0.5639, 0.5566], ["O", 0.7888, 0.6608, 0.4243], ["O", 0.1948, 0.4401, 0.3767], ["Mg", 0.7989, 0.7926, 0.6903], ["Mg", 0.5341, 0.8636, 0.7941], ["O", 0.5805, 0.7377, 0.8383], ["O", 0.8385, 0.588, 0.793], ["Nb", 0.1732, 0.3952, 0.5586], ["Mg", 0.081, 0.1079, 0.6387], ["O", 0.8119, 0.1953, 0.6589], ["Nb", 0.5241, 0.1865, 0.7395], ["O", 0.8961, 0.0341, 0.8445], ["Nb", 0.7143, 0.3148, 0.633], ["O", 0.8635, 0.9645, 0.6426], ["O", 0.4213, 0.1629, 0.8886], ["Mg", 0.008, 0.3096, 0.6959], ["Nb", 0.7154, 0.1514, 0.4976], ["Nb", 0.4798, 0.5487, 0.7095], ["O", 0.2572, 0.2986, 0.8386], ["O", 0.1556, 0.183, 0.5476], ["O", 0.9353, 0.8161, 0.2723], ["O", 0.7894, 0.0474, 0.5449], ["O", 0.4536, 0.7172, 0.3696], ["O", 0.4959, 0.12, 0.6689], ["O", 0.6145, 0.4055, 0.6139], ["O", 0.6066, 0.2889, 0.8156], ["O", 0.8944, 0.2301, 0.7698], ["Nb", 0.6584, 0.6343, 0.8244], ["Nb", 0.7505, 0.7832, 0.4679], ["O", 0.7834, 0.3433, 0.4847], ["O", 0.3231, 0.1573, 0.4441], ["O", 0.6473, 0.1615, 0.5758], ["O", 0.0375, 0.2798, 0.8923], ["O", 0.945, 0.8966, 0.7565], ["O", 0.8784, 0.4393, 0.6054], ["Mg", 0.3742, 0.7096, 0.6079], ["O", 0.396, 0.5406, 0.5804], ["O", 0.8913, 0.6978, 0.6584], ["O", 0.27, 0.5863, 0.8797], ["O", 0.6107, 0.6345, 0.6495], ["O", 0.2706, 0.4158, 0.484], ["Nb", 0.5909, 0.5027, 0.3861], ["O", 0.0636, 0.1634, 0.4095], ["O", 0.5412, 0.0513, 0.7816], ["O", 0.0641, 0.7272, 0.5631], ["Nb", 0.8746, 0.4605, 0.41], ["O", 0.4657, 0.9237, 0.8707], ["O", 0.3765, 0.9407, 0.3726], ["O", 0.6669, 0.3887, 0.3969], ["O", 0.5533, 0.8977, 0.6257], ["Mg", 0.867, 0.4219, 0.7719], ["O", 0.3777, 0.639, 0.6887], ["O", 0.2345, 0.7365, 0.6532], ["O", 0.0605, 0.16, 0.7187], ["O", 0.9175, 0.5923, 0.3495], ["O", 0.1597, 0.0273, 0.2391], ["O", 0.222, 0.4563, 0.7625], ["O", 0.6299, 0.8569, 0.4546], ["O", 0.3824, 0.3716, 0.6844], ["O", 0.0702, 0.867, 0.3727], ["Nb", 0.9937, 0.7696, 0.7913], ["Nb", 0.3395, 0.5484, 0.426], ["Nb", 0.8733, 0.0815, 0.3727], ["O", 0.2317, 0.3307, 0.2726], ["H", 0.1448, 0.0986, 0.2222], ["H", 0.021, 0.9003, 0.2555], ["H", 0.2084, 0.07, 0.2737], ["H", 0.1714, 0.3405, 0.2464], ["H", 0.0893, 0.2411, 0.9102], ["H", 0.9333, 0.123, 0.866], ["H", 0.8607, 0.8673, 0.8635], ["H", 0.8269, 0.2681, 0.8879]]}, "definitions": "The barrier for holes is the channel's valence edge less the insulator's, and that for electrons is the insulator's conduction edge less the channel's. By our own rule, the glass's valence edge passes over one filled level for every 20 anions, which in oxides usually puts it 0.2 to 0.7 eV under the highest, and with nitrogen can put it further. Its conduction edge passes over up to as many empty levels that are spread over fewer than ten atoms.", "run_times": ["r²SCAN and HSE06 on the channel in our DFT code, 2 runs (3 to 12 atoms): 8 to 30 s each on 16 vCPUs (AMD EPYC, Intel Xeon).", "melt, quench and vibrations of the glass with PET-MAD, 6 runs (104 atoms): 2,151 to 2,569 s each on 4 vCPUs (AMD EPYC).", "r²SCAN relaxation of the glass in our DFT code, 6 runs (104 atoms): 253 to 961 s each on 16 vCPUs (AMD EPYC, Intel Xeon).", "levels of the glass in our DFT code, once with HSE06 and twice with dielectric-dependent PBE0, 6 runs (104 atoms): 271 to 392 s each on 16 vCPUs (AMD EPYC).", "melt and quench of the film with PET-MAD, 16 runs (125 atoms): 2,096 to 6,480 s each on 4 vCPUs (AMD EPYC).", "relaxation of the sheet on the film with PET-MAD and D3, 16 runs (161 atoms): 483 to 1,402 s each on 4 vCPUs (AMD EPYC).", "r²SCAN+rVV10 relaxation of the stack in our DFT code, 16 runs (161 atoms): 61 to 208 s each on 16 vCPUs (AMD EPYC, Intel Xeon)."]}